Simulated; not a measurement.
{"formula": "Ba2IrSnN", "space_group": "P4/mmm", "property": "relaxed structure and formation energy", "method": {"name": "r²SCAN+rVV10", "program": "dft", "known_error": "On compounds with a large volume per atom in our tests, it missed measured formation enthalpies by 0.06 eV per atom and volumes by 1.7% on average. Its competing phases and elements may have used any of our builds. Put on one zero, their energies agreed within 0.13 meV per atom in nine of ten, but about one magnetic run in fifty ended in another state."}, "notes": ["A learned potential took the relaxation's first steps, and DFT finished it. No distortion of lower symmetry was looked for, except any that an order of spins or orbitals brings, so the crystal may be unstable against one.", "The values with spin–orbit coupling rest on a further run, with no atom moved. All the others leave it out.", "The hull is built from a list of measured and predicted phases of these elements, in the same method. Most of those were relaxed by a learned potential and then loosely by DFT, which in a few left the potential's cell as it was.", "In our tests the cohesive energies of 22 transition metals missed by 0.4 eV per atom on average, and a compound carries its elements' errors in proportion.", "The states at the Fermi level are averaged over about 0.1 eV.", "The formation energy is relative to bcc Ba, fcc Ir, grey Sn and N₂ molecules.", "Our list of phases has no other structure of this formula, so none was compared."], "values": {"formation_energy_eV_per_atom": -0.63, "energy_above_hull_meV_per_atom": 145, "cohesive_energy_eV_per_atom": 4.69, "band_gap_eV": 0.0, "states_at_fermi_level_per_eV_per_atom": 0.66, "unenhanced_sommerfeld_coefficient_mJ_per_K2_per_mol_of_atoms": 1.55, "density_g_per_cm3": 7.38, "volume_Å3_per_atom": 26.99, "magnetic_order": "none", "list_of_orders": [{"order": "parallel spins", "energy_meV_per_magnetic_atom": -2.8}, {"order": "no moments", "energy_meV_per_magnetic_atom": 0}], "formation_energy_with_spin_orbit_eV_per_atom": -0.629, "band_gap_with_spin_orbit_eV": 0.0, "states_at_fermi_level_with_spin_orbit_per_eV_per_atom": 0.66, "dimensions_of_bonding": 3, "is_polar": false, "nearest_neighbours_Å": {"Ir–N": 1.86, "Ba–N": 3.01, "Ba–Sn": 3.54}, "neighbours": {"Ba": "2 N at 3.01 Å (180° apart), 4 Ir at 3.54 Å and 4 Sn at 3.54 Å", "Ir": "2 N at 1.86 Å (180° apart) and 8 Ba at 3.54 Å", "Sn": "8 Ba at 3.54 Å", "N": "2 Ir at 1.86 Å (180° apart) and 4 Ba at 3.01 Å [NIr₂Ba₄ octahedron, uneven bonds]"}, "shortest_distances_of_other_pairs_Å": {"Ba–Ba": 3.73, "Ir–Ir": 3.73, "Sn–Sn": 3.73}, "lowest_mixture_of_other_formulas": [{"formula": "BaIrN", "space_group": "P4/mmm", "share_of_atoms": 0.6, "formation_energy_eV_per_atom": -0.712, "structure_is_from": "our own calculations"}, {"formula": "BaSn", "space_group": "Cmcm", "share_of_atoms": 0.4, "formation_energy_eV_per_atom": -0.87, "structure_is_from": "the Materials Project"}], "energy_above_that_mixture_meV_per_atom": 145}, "structure": {"cell": {"a": 6.019, "c": 3.725}, "sites": [["Ba", "2e", 0, 0.5, 0.5], ["Ir", "1a", 0, 0, 0], ["Sn", "1c", 0.5, 0.5, 0], ["N", "1b", 0, 0, 0.5]], "relaxed_in": "r²SCAN+rVV10", "before_relaxation": {"source": "a calculated one from the Alexandria database", "space_group": "P4/mmm", "cell": {"a": 6.102, "c": 3.772}, "sites": [["Ba", "2e", 0, 0.5, 0.5], ["Ir", "1a", 0, 0, 0], ["Sn", "1c", 0.5, 0.5, 0], ["N", "1b", 0, 0, 0.5]]}}, "notes_on_the_results": {"notes": ["This is the lowest state found from six collinear starts. The list's distances and energies, per Sn, are from rougher runs with fewer k-points, on the structure relaxed from parallel spins. With the two compared states relaxed and with the full k-points, the lowest of them loses its moments."]}, "run_times": {"relaxation_and_ground_state": ["The learned potential PET-MAD, first guess at the structure, which DFT may not use (5 atoms): 12 s on 4 vCPUs (Intel Xeon).", "r²SCAN+rVV10 single point, 13 runs: from 7 s (5 atoms, 250 k-points, light settings) to 41 s (10 atoms, 112 k-points, spin-polarised, light settings) on 4 vCPUs (Intel Xeon), summing to 5.0 min.", "r²SCAN+rVV10 relaxation (5 atoms, 252 k-points, 5 steps): 36 s on 4 vCPUs (Intel Xeon).", "r²SCAN+rVV10 single point with band energies (5 atoms, 350 k-points, bands at 165 k-points): 14 s on 4 vCPUs (Intel Xeon).", "r²SCAN+rVV10 single point with density of states (5 atoms, 128 k-points, 1,024-point k-mesh for the density of states): 12 s on 4 vCPUs (Intel Xeon).", "r²SCAN+rVV10+SOC single point with density of states (5 atoms, 128 k-points, 1,024-point k-mesh for the density of states): 19 s on 16 vCPUs (Intel Xeon).", "Together these used 30 vCPU-minutes."]}}